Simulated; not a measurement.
{"formula": "FePtTe4", "space_group": "P2/m", "property": "magnetic ground state among collinear orders", "method": {"name": "r²SCAN+rVV10", "program": "dft", "known_error": "On metals of V to Ni other than oxides and halides in our tests, it told rightly whether a magnet has a net moment or is an antiferromagnet in 82 of 96, made strong magnets' net moments 14% too large on average, and gave moments to 13 of 22 that have no magnetic order. Its competing phases and elements may have used any of our builds. Put on one zero, their energies agreed within 0.13 meV per atom in nine of ten, but about one magnetic run in fifty ended in another state."}, "notes": ["The moments are spins alone, and a site's is that within a sphere whose radius is about 0.4 of its atom's shortest bond.", "The values with spin–orbit coupling rest on a further run, with no atom moved and the spins started along c. All the others leave it out.", "Plain r²SCAN's moments in the antiferromagnetic metals that we tested were about right where the measured ones are large, but 1 to 2 μB too high where those are about 2 μB or less. Plain r²SCAN also gives moments, small or large, to many metals that have no magnetic order."], "caution": "Some of these results are doubtful; see the notes after them.", "values": {"magnetic_order": "antiferromagnetic", "kind_of_order_is_decided_in_this_method": false, "net_moment_μB_per_formula_unit": 0.0, "site_moments_μB": {"Fe": [2.25, -2.25]}, "with_spin_orbit": {"sizes_of_spin_moments_μB": {"Fe": 2.19}}, "without_it_on_the_same_k_points": {"sizes_of_spin_moments_μB": {"Fe": 2.22}}, "list_of_orders": [{"order": "the ground state's order (spins opposed in all of the Fe–Fe pairs at 3.95 Å, none at 5.47 Å and all at 6.86 Å)", "energy_meV_per_magnetic_atom": -45}, {"order": "spins opposed in all of the Fe–Fe pairs at 3.95 Å, all at 5.47 Å and none at 6.86 Å", "energy_meV_per_magnetic_atom": -33}, {"order": "spins opposed in all of the Fe–Fe pairs at 3.95 Å, none at 5.47 Å and none at 6.86 Å", "energy_meV_per_magnetic_atom": -29}, {"order": "spins opposed in none of the Fe–Fe pairs at 3.95 Å, all at 5.47 Å and all at 6.86 Å", "energy_meV_per_magnetic_atom": -7.2}, {"order": "parallel spins (1.8 μB on Fe)", "energy_meV_per_magnetic_atom": 0}]}, "structure": {"cell": {"a": 5.472, "b": 3.951, "c": 6.856, "beta": 89.61}, "sites": [["Fe", "1a", 0, 0, 0], ["Pt", "1f", 0, 0.5, 0.5], ["Te", "2m", 0.2534, 0, 0.3273], ["Te", "2n", 0.2472, 0.5, 0.8395]], "relaxed_in": "r²SCAN+rVV10", "starting_structure": "a calculated one from the Alexandria database"}, "ground_state": {"method": "r²SCAN+rVV10", "program": "dft", "energy_above_hull_meV_per_atom": 47}, "notes_on_the_results": {"notes": ["By their coarse meshes of k-points, the list's energies can be several meV off.", "The magnetic order is undecided, since the lowest states are too close to rank with confidence. One of them has a net moment of 0.5 μB per formula unit, and the values are for another. Spins are opposed in all of the Fe–Fe pairs at 3.95 Å and in none at 5.47 Å. The spins form alternating (011) layers, 3.4 Å apart.", "This is the lowest state found from 16 collinear starts. The list's distances and energies, per Fe, are from rougher runs with fewer k-points, on one structure close to the final one. With the two compared states relaxed and with the full k-points, this state lies 10.4 meV per Fe below parallel spins. The list leaves out further states, from −4.9 up."]}}